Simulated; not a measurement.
{"formula": "BaPd2Sn5", "space_group": "Immm", "property": "plasma frequency and Fermi velocity", "method": {"name": "r²SCAN", "program": "The DFT code and BoltzTraP2 26.3.1", "known_error": "In our tests on 28 metals, its plasma frequencies missed the measured ones by 13% in the median and were mostly too high, most of all in the magnets Fe and FeSn, at 1.7 and 2.6 times the measured."}, "notes": ["BoltzTraP2 interpolated the bands from 8458 irreducible k-points. The sums over the Fermi surface are at 300 K, without spin–orbit coupling. The plasma frequency is Drude's, unscreened. All electrons are taken to have one mean free path λ, which isn't calculated. Correlations that make electrons heavier are left out."], "structure": {"cell": {"a": 4.511, "b": 7.717, "c": 11.967}, "sites": [["Ba", "2a", 0, 0, 0], ["Pd", "4j", 0.5, 0, 0.2789], ["Sn", "2d", 0.5, 0, 0.5], ["Sn", "8l", 0, 0.2032, 0.3446]], "relaxed_in": "r²SCAN", "starting_structure": "a calculated one from the Alexandria database"}, "values": {"plasma_frequency_eV": 4.62, "rms_fermi_velocity_1e5_m_per_s": 7.1, "resistivity_times_mean_free_path_1e-16_ohm_m2": 17.7, "lowest_plasma_frequency_eV": 3.38, "highest_plasma_frequency_eV": 5.84, "resistivity_times_mean_free_path_along_best_axis_1e-16_ohm_m2": 11.4, "resistivity_times_mean_free_path_along_worst_axis_1e-16_ohm_m2": 31.3}, "ground_state": {"method": "r²SCAN", "program": "dft", "energy_above_hull_meV_per_atom": 119, "magnetic_order": "none"}, "notes_on_the_results": {"notes": ["The plasma frequency is 5.84 eV along c, 4.29 along a and 3.38 along b, with a root mean square of 4.62. On their own k-mesh, these sums have 0.42 states per eV and atom at the Fermi level.", "The resistivity times λ is 11.4 × 10⁻¹⁶ Ω m² along c, 20.2 along a and 31.3 along b, with a harmonic mean of 17.7."]}, "run_times": {"this_property": ["r²SCAN single point with band energies (8 atoms, 288 k-points, bands at 65 k-points): 36 s on 4 vCPUs (Intel Xeon).", "r²SCAN single point with band energies, 15 runs (8 atoms, 288 k-points): from 12 s (bands at 320 k-points) to 83 s (bands at 1,444 k-points) on 16 vCPUs, summing to 8.7 min.", "BoltzTraP2, band interpolation and Boltzmann transport, 5 runs (8 atoms, 6 bands): from 8 s (65 irreducible k-points) to 82 s (2,887 irreducible k-points) on 4 vCPUs (AMD EPYC), summing to 2.0 min.", "BoltzTraP2, band interpolation and Boltzmann transport (8 atoms, 6 bands, 8,458 irreducible k-points): 4.9 min on 32 vCPUs (Intel Xeon).", "Together these used 5.1 vCPU-hours."]}}